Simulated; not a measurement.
{"formula": "HgZn2S3", "space_group": "Fdd2", "property": "Pockels effect", "method": {"name": "r²SCAN perturbation theory for χ⁽²⁾, the Raman tensors, the Born charges and the vibrations at Γ, in a clamped cell at 0 K and at low optical frequency", "program": "The DFT code, with our own scripts for combining those by Veithen, Gonze and Ghosez's formula", "known_error": "In our tests on three crystals whose gaps in r²SCAN are under 1.5 eV, CdSe's r was 0.9 times the measured one, GaAs's 1.4 times, and CuCl's had the wrong sign."}, "notes": ["r is in Voigt's notation, with x, y and z along a, b and c. Symmetry gives the entries that aren't listed, and all change sign in the inverted crystal.", "Each largest value is over all polarisations of the light and directions of the field. The field's sense, which isn't given, is the one that makes r positive, and its parts' signs follow that.", "A field E changes the refractive index n by −n³rE/2.", "The tests that give the known error had no compound of Hg.", "The values leave out spin–orbit coupling.", "The remaining notes are on the crystal's structure and ground state.", "The gap in r²SCAN is typically 20 to 30% too narrow, by our tests."], "values": {"largest_r_pm_per_V": 5.98, "largest_n3r_pm_per_V": 97.8, "largest_n3r_over_the_permittivity_along_the_field_pm_per_V": 8.17, "of_the_largest_r": {"light_polarised": "at θ = 67° from z and φ = 0° from x", "field": "at θ = 34° from z and φ = 0° from x", "electrons_part_pm_per_V": 2.8, "ions_part_pm_per_V": 3.18, "clamped_permittivity_along_the_field": 12.0, "vibrations_that_give_most": [{"frequency_cm-1": 54, "part_pm_per_V": 1.01, "kinetic_energy": "51% on Hg, 35% on Zn and 14% on S"}, {"frequency_cm-1": 227, "part_pm_per_V": 0.42, "kinetic_energy": "80% on S and 16% on Zn"}, {"frequency_cm-1": 45, "part_pm_per_V": 0.35, "kinetic_energy": "77% on Hg and 14% on Zn"}]}, "r_pm_per_V": {"r13": 5.88, "r23": -5.6, "r51": 4.64, "r42": -4.51, "r33": -0.13}, "electrons_parts_pm_per_V": {"r13": 2.51, "r23": -2.52, "r51": 2.57, "r42": -2.55, "r33": -0.01}, "ions_parts_pm_per_V": {"r13": 3.36, "r23": -3.08, "r51": 2.06, "r42": -1.95, "r33": -0.12}, "refractive_indices_for_light_polarised": {"along a": 2.543, "along b": 2.53, "along c": 2.514}}, "structure": {"cell": {"a": 7.88, "b": 23.652, "c": 11.056}, "sites": [["Hg", "16b", 0.0033, 0.1707, 0], ["Zn", "8a", 0, 0, 0.4993], ["Zn", "8a", 0, 0, 0.9994], ["Zn", "16b", 0.0003, 0.165, 0.4996], ["S", "16b", 0.0012, 0.2584, 0.1338], ["S", "16b", 0.0161, 0.4207, 0.6224], ["S", "16b", 0.0174, 0.0824, 0.617]], "relaxed_in": "r²SCAN", "starting_structure": "a calculated one from the Alexandria database"}, "ground_state": {"method": "r²SCAN", "program": "dft", "energy_above_hull_meV_per_atom": 21, "magnetic_order": "none"}, "notes_on_the_results": {"notes": ["The electrons' response keeps r²SCAN's own gap, which is about 1.5 eV on its k-mesh, though a mesh can miss the band edges. The cell is clamped, as above its acoustic resonances, so the part that a piezoelectric strain adds is left out.", "The product n³r is largest for about the same light and field as r.", "The ratio of n³r to the clamped permittivity along the field is largest for about the same light and field as r."]}, "run_times": {"this_property": ["r²SCAN DFPT Raman tensors and χ⁽²⁾ with their ground state (24 atoms, 4×4×4 k-mesh, 7×7×7 k-mesh for the density and further k-points of its own for the field's response): 14 min on 16 vCPUs (AMD EPYC).", "r²SCAN DFPT Γ-point phonons, permittivity and Born charges with their ground state (24 atoms, 48 k-points, further k-points of its own for the field's response): 6.1 min on 16 vCPUs (AMD EPYC).", "Together these used 5.3 vCPU-hours."]}}